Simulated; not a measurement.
{"formula": "KNaHgTe2", "space_group": "I-4m2", "property": "refractive index and optical absorption", "method": {"name": "r²SCAN+rVV10 by independent particles, moved to HSE06's gap, without excitons, local fields, phonons or spin–orbit coupling", "program": "dft", "known_error": "In our tests on 54 crystals with direct gaps over 1.2 eV, it missed the refractive index measured below the gap by 3% on average, while Abbe numbers were about a quarter too high, and absorption near the edge was often only half the measured."}, "notes": ["If p, d or f levels of Hg and Te form a band edge, spin–orbit coupling mixes them, which can shrink the spread between polarisations.", "The remaining notes are on the crystal's structure and ground state.", "The ground state's two gaps alone don't show whether spin–orbit coupling has inverted the bands.", "Without spin–orbit coupling, a narrow gap in r²SCAN+rVV10 of a compound of Sb, Te, Hg or Tl can be too wide as well as too narrow.", "With spin–orbit coupling a gap in r²SCAN+rVV10 is usually too narrow, unless the bands are inverted, so it needn't be nearer the real one than the gap without."], "caution": "Some of these results are doubtful; see the notes after them.", "values": {"refractive_index_at_long_wavelengths": 2.83, "electronic_permittivity": 7.99, "refractive_index_at_589_nm": 3.44, "refractive_index_at_589_nm_by_polarisation": {"across c": 3.54, "along c": 3.25}, "birefringence_at_long_wavelengths": 0.413, "birefringence_at_589_nm": 0.29, "abbe_number": null, "onset_of_direct_absorption_at_1_per_μm_eV": 0.93, "onset_above_band_gap_eV": 0.04, "onset_of_direct_absorption_at_10_per_μm_eV": 2.01, "direct_absorption_at_589_nm_per_μm": 13, "efficiency_of_an_ideal_solar_cell_0.5_μm_thick_by_direct_absorption_percent": 27.5}, "structure": {"cell": {"a": 4.639, "c": 15.137}, "sites": [["K", "2a", 0, 0, 0], ["Na", "2c", 0, 0.5, 0.25], ["Hg", "2d", 0, 0.5, 0.75], ["Te", "4e", 0, 0, 0.3712]], "relaxed_in": "r²SCAN+rVV10", "starting_structure": "a calculated one from the Alexandria database"}, "ground_state": {"method": "r²SCAN+rVV10", "program": "dft", "energy_above_hull_meV_per_atom": 21, "magnetic_order": "none"}, "notes_on_the_results": {"notes": ["Every transition is moved up by 0.32 eV, which makes the least direct gap 0.89 eV, as in HSE06. That is also its band gap.", "The transition across r²SCAN+rVV10's least direct gap, at Γ, is allowed: its Kane energy 2|p|²/m is 3.14 eV, as a mean over polarisations (0.00 across c and 9.4 along c).", "Some polarisation reaches 1 per μm at 0.90 eV, and at 1.39 eV all of them do, a spread of 0.49 eV. By axis, it is first reached at 1.39 eV across c and 0.90 eV along c.", "Up to 8 eV, the mean ε₂, smoothed by 0.1 eV, has peaks of 9.0 at 2.7 eV and 8.8 at 5.1 eV.", "Light of 589 nm lies above the direct gap, so the index there is the real part of a complex one, which we haven't tested and which can change fast with the wavelength. The mean index rises by 0.0305 from 656 to 486 nm, for an Abbe number of 79.9, which doesn't count, since the crystal absorbs at or near those wavelengths.", "Sunlight (AM1.5G) offers 52.1 mA/cm² above the band gap of 0.89 eV, of which a film 500 nm thick on a mirror, with no reflection at its front, absorbs 49.5. With only the radiative loss of a perfect absorber with that gap, a film's efficiency would be 27.5%.", "Spin–orbit coupling, which is left out, narrows the least direct gap by 0.15 eV, and may move the onsets by as much.", "The onsets share the error of HSE06's gap. In our tests on 27 semiconductors to which it gave under 1 eV, HSE06 missed the measured gap by 0.2 eV on average.", "The remaining notes are on the crystal's structure and ground state.", "The crystal lies 21 meV per atom above another structure of this formula, one from our own calculations in space group Cm."]}, "run_times": {"this_property": ["HSE06 single point with band energies (5 atoms, 147 k-points, bands at 3 k-points): 43 s on 16 vCPUs (Intel Xeon).", "r²SCAN+rVV10 single point with independent-particle optics (5 atoms, 243 k-points, 64 bands, k·p interpolation between the k-points): 38 s on 4 vCPUs (Intel Xeon).", "r²SCAN+rVV10 single point with independent-particle optics (5 atoms, 243 k-points, 1 k-point for the optics, 9 empty bands): 54 s on 4 vCPUs (Intel Xeon).", "Together these used 18 vCPU-minutes."]}}